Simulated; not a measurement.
{"formula": "CuGeF6", "space_group": "P-1", "property": "refractive index and optical absorption", "method": {"name": "r²SCAN by independent particles, moved to HSE06's gap, without excitons, local fields, phonons or spin–orbit coupling", "program": "dft", "known_error": "We have no test on magnets, and in our tests on 54 other crystals with direct gaps over 1.2 eV, it missed the refractive index measured below the gap by 3% on average."}, "notes": ["The onsets share the error of HSE06's gap. In our tests on 44 magnetic insulators of 3d metals, HSE06 missed the measured gap, mostly an edge of absorption, by 0.7 eV on average, and was usually too wide.", "The remaining notes are on the crystal's structure and ground state.", "r²SCAN can choose the wrong magnetic order, or give one to a crystal that really has none."], "caution": "Some of these results are doubtful; see the notes after them.", "structure": {"cell": {"a": 4.829, "b": 4.955, "c": 5.164, "alpha": 63.11, "beta": 89.73, "gamma": 61.68}, "sites": [["Cu", "1a", 0, 0, 0], ["Ge", "1f", 0.5, 0, 0.5], ["F", "2i", 0.1356, 0.1262, 0.256], ["F", "2i", 0.2555, 0.1334, 0.7389], ["F", "2i", 0.4169, 0.4373, 0.2783]], "relaxed_in": "r²SCAN", "starting_structure": "a calculated one, made by putting other elements into a structure from the Materials Project or the Crystallography Open Database and relaxing it with the learned potential PET-OMat"}, "values": {"refractive_index_at_long_wavelengths": 1.46, "electronic_permittivity": 2.14, "refractive_index_at_589_nm": 1.47, "refractive_index_at_589_nm_by_polarisation": {"at 61° from a": 1.45, "at 33° from b": 1.48, "at 47° from c": 1.49}, "birefringence_at_long_wavelengths": 0.037, "birefringence_at_589_nm": 0.04, "abbe_number": 80, "onset_of_direct_absorption_at_1_per_μm_eV": 4.84, "onset_above_band_gap_eV": 0.08, "onset_of_direct_absorption_at_10_per_μm_eV": 4.84, "direct_absorption_at_589_nm_per_μm": 0, "efficiency_of_an_ideal_solar_cell_0.5_μm_thick_by_direct_absorption_percent": 0.0}, "ground_state": {"method": "r²SCAN", "program": "dft", "energy_above_hull_meV_per_atom": 0, "magnetic_order": "antiferromagnetic"}, "notes_on_the_results": {"notes": ["Every transition is moved up by 3.54 eV, which makes the least direct gap 4.84 eV, as in HSE06. The band gap in HSE06 is 4.76 eV, and without phonons nothing is absorbed between the two.", "The transition across r²SCAN's least direct gap is weak: its Kane energy 2|p|²/m is 0.02 eV, as a mean over polarisations. No transition at that point up to 3.0 eV higher has a mean Kane energy of 1 eV. But absorption is strong just above that gap, so the transition across the least direct gap doesn't describe the edge.", "Some polarisation reaches 1 per μm at 4.84 eV, and each has done so by 6.33 eV. But they don't all reach it at once until 7.82 eV.", "Up to 12 eV, the mean ε₂, smoothed, has peaks of 0.64 at 8.3 eV, 0.68 at 9.7 eV and 1.0 at 11.4 eV.", "The shift exceeds the gap that it corrects, so the strength of the absorption near the edge is uncertain. Where that absorption is strong, the index is uncertain too, even at long wavelengths. In a magnet one shift for all transitions is crude, and those within an ion's own shell, which colour many such crystals, are missing.", "The remaining notes are on the crystal's structure and ground state.", "Without a U, the gap in r²SCAN of a compound with moments on an open d shell can be several times too narrow."]}, "run_times": {"this_property": ["HSE06 single point with band energies (16 atoms, 40 k-points, bands at 6 k-points, spin-polarised): 43 s on 16 vCPUs (AMD EPYC).", "r²SCAN single point with independent-particle optics, 2 runs (16 atoms, 224 k-points, spin-polarised): 32 s (1 k-point for the optics, 21 empty bands) and 7.6 min (44 empty bands) on 16 vCPUs (AMD EPYC).", "Together these used 2.4 vCPU-hours."]}}